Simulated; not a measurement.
{"formula": "IrAgGa4", "space_group": "Cmmm", "property": "Bader charges", "method": {"name": "r²SCAN, with Bader's analysis of the density", "program": "our DFT code", "known_error": "In our tests on over 100 crystals, our DFT code's and VASP's mean charges of an element differed by 0.01 e in the median, and by about 0.3 e at most, in perchlorates, where our DFT code's match a calculation with all the electrons."}, "notes": ["A Bader charge is not an oxidation state: in a salt it's usually smaller, and in an alloy it also counts how the atoms share the space.", "Our own script averages the atoms' charges, and gives any maximum of the density on a bond between two like atoms of a non-metal or metalloid to those atoms.", "Electrons between the atoms, as in an electride, count as an atom's unless the density has a maximum there.", "The values leave out spin–orbit coupling."], "structure": {"cell": {"a": 6.58, "b": 11.073, "c": 2.882}, "sites": [["Ir", "2a", 0, 0, 0], ["Ag", "2b", 0.5, 0, 0], ["Ga", "8q", 0.225, 0.1398, 0.5]], "relaxed_in": "r²SCAN", "starting_structure": "a calculated one from the Alexandria database"}, "values": {"mean_charges_e": {"Ir": -1.14, "Ag": -0.33, "Ga": 0.37}, "mean_basin_volumes_Å3": {"Ir": 20.2, "Ag": 19.1, "Ga": 16.4}}, "ground_state": {"method": "r²SCAN", "program": "our DFT code", "energy_above_hull_meV_per_atom": 97, "magnetic_order": "none"}, "run_times": {"this_property": ["Our DFT code, r²SCAN single point with Bader charges (6 atoms, 896 k-points): 40 s on 4 vCPUs (Intel Xeon)."]}}